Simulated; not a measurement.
{"formula": "CeIrH6", "space_group": "R-3m", "property": "magnetic ground state among collinear orders", "method": {"name": "r²SCAN", "program": "dft", "known_error": "On compounds of Ce, Yb and the actinides in our tests, it told rightly whether a magnet has a net moment or is an antiferromagnet in 29 of 41, and gave moments to 30 of 43 that have no magnetic order. Its competing phases and elements may have used any of our builds. Put on one zero, their energies agreed within 0.13 meV per atom in nine of ten, but about one magnetic run in fifty ended in another state."}, "notes": ["The moments are spins alone, and a site's is that within a sphere whose radius is about 0.4 of its atom's shortest bond.", "The values with spin–orbit coupling rest on a further run, with no atom moved and the spins started along c. All the others leave it out. A small change in Ce's spin doesn't show that the coupling matters little.", "r²SCAN leaves the 4f electron of trivalent Ce at the Fermi level, which can make an insulator a metal. A partly filled 4f shell has several states in r²SCAN, and a calculation can end in one that is up to 0.1 eV per atom above the lowest.", "The moment on Ce is the spin alone, without the orbital moment, which opposes the spin and is usually larger."], "caution": "Some of these results are doubtful; see the notes after them.", "values": {"magnetic_order": "ferromagnetic", "kind_of_order_is_decided_in_this_method": false, "net_moment_μB_per_formula_unit": 1.0, "magnetisation_T": 0.16, "site_moments_μB": {"Ce": 0.97}, "with_spin_orbit": {"sizes_of_spin_moments_μB": {"Ce": 0.96}, "net_spin_moment_μB_per_formula_unit": 0.99}, "without_it_on_the_same_k_points": {"sizes_of_spin_moments_μB": {"Ce": 0.97}, "net_spin_moment_μB_per_formula_unit": 1.0}, "list_of_orders": [{"order": "parallel spins", "energy_meV_per_magnetic_atom": 0}, {"order": "spins opposed in 2/3 of the Ce–Ce pairs at 4.62 Å and 2/3 at 4.76 Å", "energy_meV_per_magnetic_atom": 0.8}, {"order": "spins opposed in none of the Ce–Ce pairs at 4.62 Å and all at 4.76 Å", "energy_meV_per_magnetic_atom": 0.8}, {"order": "spins opposed in 2/3 of the Ce–Ce pairs at 4.62 Å and 1/3 at 4.76 Å", "energy_meV_per_magnetic_atom": 1.0}]}, "structure": {"cell": {"a": 4.625, "c": 11.838}, "sites": [["Ce", "3a", 0, 0, 0], ["Ir", "3b", 0, 0, 0.5], ["H", "18h", 0.1609, 0.8391, 0.2433]], "relaxed_in": "r²SCAN", "starting_structure": "a calculated one from the Open Quantum Materials Database"}, "ground_state": {"method": "r²SCAN", "program": "dft", "energy_above_hull_meV_per_atom": 0}, "notes_on_the_results": {"notes": ["By their coarse meshes of k-points, the list's energies can be several meV off.", "The magnetic order is undecided, since the lowest states are too close to rank with confidence. One of them has opposed spins and no net moment, and the values are for another.", "This is the lowest state found from five collinear starts. The list's distances and energies, per Ce, are from rougher runs with fewer k-points, on the structure relaxed from parallel spins. With the full k-points, and relaxed only where that promised a gain, the best other state lies 0.8 meV per Ce higher. In the rougher runs, an opposed order at +0.8 meV per Ce has a gap in r²SCAN that is 0.10 eV wider than parallel spins'. The list leaves out the state without moments, which lies at +666.", "Beside the open 4f shell of trivalent Ce, the gap in r²SCAN usually opens at the 4f levels, and one of this size was typically a third of HSE06's in our tests."]}}